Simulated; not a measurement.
{"formula": "CsOsIrP2", "space_group": "I-4m2", "property": "plasma frequency and Fermi velocity", "method": {"name": "r²SCAN", "program": "The DFT code and BoltzTraP2 26.3.1", "known_error": "In our tests on 28 metals, its plasma frequencies missed the measured ones by 13% in the median and were mostly too high, most of all in the magnets Fe and FeSn, at 1.7 and 2.6 times the measured."}, "notes": ["BoltzTraP2 interpolated the bands from 1066 irreducible k-points. The sums over the Fermi surface are at 300 K, without spin–orbit coupling. The plasma frequency is Drude's, unscreened. All electrons are taken to have one mean free path λ, which isn't calculated. Correlations that make electrons heavier are left out."], "structure": {"cell": {"a": 3.983, "c": 14.376}, "sites": [["Cs", "2a", 0, 0, 0], ["Os", "2c", 0, 0.5, 0.25], ["Ir", "2d", 0, 0.5, 0.75], ["P", "4e", 0, 0, 0.3347]], "relaxed_in": "r²SCAN", "starting_structure": "a calculated one from the Open Quantum Materials Database"}, "values": {"plasma_frequency_eV": 2.8, "rms_fermi_velocity_1e5_m_per_s": 5.64, "resistivity_times_mean_free_path_1e-16_ohm_m2": 36.7, "lowest_plasma_frequency_eV": 0.53, "highest_plasma_frequency_eV": 3.41, "resistivity_times_mean_free_path_along_best_axis_1e-16_ohm_m2": 25.0, "resistivity_times_mean_free_path_along_worst_axis_1e-16_ohm_m2": 590}, "ground_state": {"method": "r²SCAN", "program": "dft", "energy_above_hull_meV_per_atom": 0, "magnetic_order": "none"}, "notes_on_the_results": {"notes": ["The plasma frequency is 3.41 eV in the ab plane and 0.53 along c, with a root mean square of 2.80. On their own k-mesh, these sums have 0.21 states per eV and atom at the Fermi level.", "The resistivity times λ is 25.0 × 10⁻¹⁶ Ω m² in the ab plane and 590 along c, with a harmonic mean of 36.7."]}, "run_times": {"this_property": ["r²SCAN single point with band energies, 5 runs (5 atoms, 400 k-points): from 20 s (bands at 87 k-points) to 35 s (bands at 320 k-points) on 4 vCPUs (Intel Xeon), summing to 2.4 min.", "r²SCAN single point with band energies, 2 runs (5 atoms, 400 k-points): 6 s (bands at 525 k-points) and 15 s (bands at 1,066 k-points) on 16 vCPUs.", "BoltzTraP2, band interpolation and Boltzmann transport, 4 runs (5 atoms, 6 bands): from 4 s (87 irreducible k-points) to 11 s (1,066 irreducible k-points) on 4 vCPUs (AMD EPYC), summing to 26 s.", "Together these used 17 vCPU-minutes."]}}